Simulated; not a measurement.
{"formula": "MnZrTiSe4", "space_group": "Cm", "property": "electric field gradients and quadrupole couplings", "method": {"name": "r²SCAN", "program": "dft", "known_error": "In our tests on 74 crystals, none a known magnet or with a U, 83 quadrupole couplings lay typically 10% from the measured ones, but small ones can be far off, and in four salts with nearly degenerate d orbitals Fe's Mössbauer splittings were mostly 1.6 to 3 times too large."}, "notes": ["The gradients are for atoms at rest. Vzz is the tensor's principal value of largest size. A coupling is the size of eQVzz/h, for the isotope's tabulated quadrupole moment Q (Stone, IAEA, INDC(NDS)-0833, 2021). A site's number counts its element's sites in the structure's order.", "The gradients are those of the magnetic state, whose order, uneven filling of the orbitals or slight distortion can give a site a gradient or an asymmetry that the structure's symmetry forbids. Where it makes a site's atoms differ, the largest is given. An NQR line leaves out the hyperfine field of that order, which would split it.", "The remaining notes are on the crystal's structure and ground state.", "A non-collinear magnetic order, of which none was calculated, may be lower.", "Without a U, r²SCAN can turn an insulating sulfide or selenide with moments into a metal, as r²SCAN did GaV₄S₈ in our tests, though most such metals had no gap in HSE06 either.", "r²SCAN can give a metal moments that are too large, or that the real one lacks, and can choose the wrong order."], "caution": "Some of these results are doubtful; see the notes after them.", "values": {"sites": {"Mn": {"Vzz_1e21_V_per_m2": -2.36, "asymmetry": 0.39, "Vzz_axis": "at 48° to its shortest bond (to Se)", "isotope": "55Mn", "quadrupole_coupling_size_MHz": 18.8, "highest_NQR_line_MHz": 5.49}, "Zr": {"Vzz_1e21_V_per_m2": -3.45, "asymmetry": 0.05, "isotope": "91Zr", "quadrupole_coupling_size_MHz": 14.7, "highest_NQR_line_MHz": 4.4}, "Ti": {"Vzz_1e21_V_per_m2": -3.19, "asymmetry": 0.54, "isotope": "49Ti", "quadrupole_coupling_size_MHz": 19.1, "highest_NQR_line_MHz": 3.96}, "Se1": {"Vzz_1e21_V_per_m2": 5.47, "asymmetry": 0.72}, "Se2": {"Vzz_1e21_V_per_m2": -5.24, "asymmetry": 0.44}, "Se3": {"Vzz_1e21_V_per_m2": -4.89, "asymmetry": 0.17}, "Se4": {"Vzz_1e21_V_per_m2": -6.03, "asymmetry": 0.46}}}, "structure": {"cell": {"a": 14.024, "b": 3.741, "c": 6.51, "beta": 117.08}, "sites": [["Mn", "2a", 0, 0, 0], ["Zr", "2a", 0.257, 0, 0.2795], ["Ti", "2a", 0.7477, 0, 0.714], ["Se", "2a", 0.1196, 0, 0.4541], ["Se", "2a", 0.3675, 0, 0.0163], ["Se", "2a", 0.6325, 0, 0.9586], ["Se", "2a", 0.8879, 0, 0.5491]], "relaxed_in": "r²SCAN", "starting_structure": "a calculated one from the Open Quantum Materials Database"}, "ground_state": {"method": "r²SCAN", "program": "dft", "energy_above_hull_meV_per_atom": 7, "magnetic_order": "ferrimagnetic", "kind_of_order_is_decided_in_this_method": false}, "notes_on_the_results": {"notes": ["By Löwdin's projections, Mn's d orbitals hold 5.43 electrons, and dxy + dx²−y² − (dxz + dyz)/2 − dz² is −0.09, with z along the axis of Vzz. These counts move charge from anions to cations, so they compare only between sites with like neighbours, and to about 0.03 electron. A positive imbalance makes Vzz more positive, but uneven p orbitals, which aren't counted, often outweigh it.", "At Zr, Ti, Se1, Se2, Se3 and Se4, a coarser mesh of k-points may change the gradient by up to a quarter, or by 0.04 × 10²¹ V/m² where it is small.", "The remaining notes are on the crystal's structure and ground state.", "The magnetic order is undecided, since the lowest states are too close to rank with confidence."]}, "run_times": {"this_property": ["r²SCAN single point with electric field gradients, 2 runs (7 atoms, spin-polarised): 2.3 min (1,296 k-points) and 7.1 min (3,024 k-points) on 16 vCPUs.", "r²SCAN single point (7 atoms, 768 k-points, spin-polarised): 93 s on 16 vCPUs (AMD EPYC).", "Together these used 2.9 vCPU-hours."]}}